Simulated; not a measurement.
{"formula": "TaNbC2", "space_group": "P4/mmm", "property": "phonon-limited electrical resistivity", "method": {"name": "Harmonic phonons and their coupling to the electrons by linear response in PBEsol, with spin–orbit coupling, and then the Boltzmann equation, whose result our own script scales to the converged plasma energy", "program": "dft", "known_error": "In our tests on 16 heavy metals it gave 0.6 to 1.3 times the measured resistivities, and typically 0.85 times."}, "notes": ["Ta and Nb are ordered here on sites with like surroundings, over which a real sample may mix them at random. The resistivity is the ordered model's. Scattering by disorder is left out, and can far outweigh the phonons', so the disordered alloy's may be many times higher.", "The mesh of phonons stands for a supercell 13 Å wide. The electrons' smearing of 0.4 eV, with which the phonons were calculated, can hide a weak charge-density wave. For the sums over the Fermi surface, the phonons and their coupling were interpolated onto a much denser mesh.", "The resistivity that is given without an axis is the inverse of the conductivity's mean over directions, the mean free path is a mean too, and the plasma energy a root mean square.", "In our tests on 19 superconductors, which were without spin–orbit coupling, λ in PBEsol missed the value inferred from experiment by a factor of 1.4 on average.", "It's in PBEsol since we don't run r²SCAN's linear response with spin–orbit coupling."], "caution": "Some of these results are doubtful; see the notes after them.", "values": {"resistivity_300K_microohm_cm": 17, "resistivity_by_axis_300K_microohm_cm": {"a": 17, "c": 16}, "resistivity_rise_300K_percent_per_K": 0.41, "resistivity_77K_microohm_cm": 2.1, "resistivity_of_8nm_wire_along_best_of_three_axes_300K_microohm_cm": 21, "current_weighted_mean_free_path_300K_nm": 4.4, "drude_lifetime_300K_fs": 4.9, "electronic_thermal_conductivity_by_wiedemann_franz_300K_W_per_m_K": 44, "plasma_energy_eV": 7.8, "plasma_energy_by_axis_eV": {"a": 7.7, "c": 7.8}, "root_mean_square_fermi_speed_1e6_m_per_s": 0.87, "states_of_both_spins_at_fermi_level_per_eV_per_atom": 0.33, "electron_phonon_coupling_lambda": 0.77, "transport_electron_phonon_coupling": 1.0, "phonon_energy_below_which_half_of_the_transport_coupling_lies_meV": 21, "phonon_energy_below_which_half_of_the_resistivity_at_77K_lies_meV": 17}, "structure": {"cell": {"a": 3.163, "c": 4.468}, "sites": [["Ta", "1a", 0, 0, 0], ["Nb", "1d", 0.5, 0.5, 0.5], ["C", "1b", 0, 0, 0.5], ["C", "1c", 0.5, 0.5, 0]], "relaxed_in": "r²SCAN", "starting_structure": "a calculated one from the Open Quantum Materials Database"}, "ground_state": {"method": "r²SCAN", "program": "dft", "energy_above_hull_meV_per_atom": 23, "magnetic_order": "none"}, "notes_on_the_results": {"notes": ["The values aren't for the structure given, but for the one to which it relaxes again in PBEsol without spin–orbit coupling, where its volume is 1.8% smaller.", "In μΩ cm, the resistivity is 1207 times the transport coupling, λ_tr, over the square of the plasma energy in eV, times 0.87 for how fully 300 K excites the phonons, and times 0.96 for the rest: the current favours the states that scatter least, and the bands change within kT of the Fermi level. The rise with temperature and the value at 77 K are by Ziman's formula, which at 77 K lay 10 to 80% above the full Boltzmann equation in our tests.", "The wire is a square one along c, the best of three directions at right angles, whose walls scatter every electron diffusely. Wires in other directions may differ: in our two tests on cubic metals, they gave up to 7% more in NiAl, and about twice as much in ReO₃.", "The mean free path isn't scaled to the converged plasma energy, and its convergence with the mesh for the Fermi surface wasn't checked. With an eighth of the points on the mesh for the Fermi surface, the resistivity comes out 2% lower, and changes by up to 2% along single directions, and the wire's differs by 2%. The full mesh's density of states is within 3% of the converged one. The phonons' own mesh wasn't refined.", "The remaining notes are on the crystal's structure and ground state.", "The crystal lies 23 meV per atom above another structure of this formula, one from our own calculations in space group P6_3/mmc."]}, "run_times": {"this_property": ["PBEsol single point (4 atoms, 245 k-points): 5 s on 4 vCPUs (Intel Xeon).", "PBEsol relaxation, 2 runs (4 atoms): 10 s (810 k-points, 5 steps) and 23 s (4,500 k-points, 6 steps) on 4 vCPUs (Intel Xeon).", "PBEsol+SOC DFPT electron–phonon coupling with its ground state, Boltzmann resistivity and Eliashberg equations (4 atoms, 864 k-points, 32-point q-mesh, 16,384-point fine k- and q-mesh): 14 min on 60 vCPUs (Intel Xeon).", "Together these used 14 vCPU-hours."]}}